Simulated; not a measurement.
{"formula": "La", "space_group": "Im-3m", "property": "electron–phonon coupling and superconductivity", "method": {"name": "An attempt at harmonic phonons and their coupling to the electrons by linear response in r²SCAN, without spin–orbit coupling", "program": "dft", "known_error": "In our tests, several metals that have been made had an imaginary phonon in PBEsol, and of the 48 that didn't, three had one in r²SCAN."}, "notes": ["The run wasn't on the structure given, but on the one to which it relaxes again in r²SCAN without moments."], "caution": "The crystal's structure or ground state is in some doubt; see the notes after the results.", "values": {"electron_phonon_coupling_lambda": null, "superconducting_temperature_K": null}, "structure": {"cell": {"a": 4.246}, "sites": [["La", "2a", 0, 0, 0]], "relaxed_in": "r²SCAN", "starting_structure": "a calculated one from the Materials Project"}, "ground_state": {"method": "r²SCAN", "program": "dft", "energy_above_hull_meV_per_atom": 102, "magnetic_order": "ferromagnetic"}, "notes_on_the_results": {"notes": ["No value is given. The ground state has moments, which a run in PBEsol didn't keep, and this calculation is of the crystal without them.", "In r²SCAN it has an imaginary harmonic phonon, of 6.9i meV at q = (0.5, 0.5, 0.5) in the reciprocal axes of the cell that is given. The crystal may distort, or be held by its atoms' own motion, or the functional may be wrong. Over the three modes of that frequency, La has 100% of the atoms' mean square displacement. Of the mean square motion between La and its nearest neighbours (La), 33% is along the bonds and the rest across them.", "The remaining notes are on the crystal's structure and ground state.", "Another structure of this formula, a measured one (COD 9008525) in space group P6_3/mmc, lies 102 meV per atom below the crystal.", "DFT often gives a metal weak moments that the real one lacks, so this one's may not be real."]}, "run_times": {"this_property": ["r²SCAN single point (1 atom, 6×6×6 k-mesh): 5 s on 4 vCPUs (AMD EPYC).", "r²SCAN relaxation, 2 runs (1 atom, 2 steps): 6 s (14×14×14 k-mesh) and 6 s (18×18×18 k-mesh) on 4 vCPUs (AMD EPYC).", "r²SCAN DFPT electron–phonon coupling with its ground state, Boltzmann resistivity and Eliashberg equations, stopped early after an imaginary phonon (1 atom, 12×12×12 k-mesh, 4×4×4 q-mesh): 22 s on 16 vCPUs (AMD EPYC).", "Together these used 7.0 vCPU-minutes."]}}